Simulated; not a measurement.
{"formula": "WNiP", "space_group": "P-62m", "property": "surface energy and work function", "of": {"face": "(1 1 -2 1)", "terminations": ["2 P, with 2 W at 0.20 Å beneath it as cut", "NiP, with W at 0.39 Å beneath it as cut"]}, "method": {"name": "r²SCAN on a slab", "program": "dft", "known_error": "In our r²SCAN tests, work functions were 0.2 eV too low on average and up to 0.7 (37 faces of 16 crystals), and five elements' mean surface energies within 21% of measurement; compounds' are untested."}, "notes": ["The slab has no spin, so any moment that Ni would take up at the face is left out.", "The surface stress is rough: in our test on one face of a metal, it went from 0.8 to 1.9 N/m with the mesh and the thickness.", "The cut breaks 18.9 W–Ni (2.70 to 2.82 Å), 14.7 W–P (2.40 to 2.57 Å), 10.5 Ni–P (2.20 to 2.39 Å), 8.4 W–W (3.02 Å) and 4.2 Ni–Ni (2.53 Å) bonds per nm², for the two new faces together.", "The slab's two sides differ, so its energy and stress are their means, and any pair of numbers is in the order of the terminations.", "The slab is bare and stoichiometric. A learned potential (PET-OMat) chose its cut and starting positions, from which r²SCAN relaxed it, with its middle held. A reconstruction may have been missed, and no other thickness was tried.", "The values leave out spin–orbit coupling."], "caution": "The crystal's structure or ground state is in some doubt; see the notes after the results.", "values": {"mean_surface_energy_J_per_m2": 1.71, "work_function_eV": [4.48, 4.73], "mean_tensile_surface_stress_averaged_over_directions_N_per_m": 2.9, "outer_atoms_move_out_from_slab_middle_A": [{"P": 0.11}, {"Ni": -0.15, "P": -0.07}]}, "structure": {"cell": {"a": 5.79, "c": 3.769}, "sites": [["W", "3f", 0.4144, 0, 0], ["Ni", "3g", 0.7473, 0, 0.5], ["P", "1a", 0, 0, 0], ["P", "2d", "1/3", "2/3", 0.5]], "relaxed_in": "r²SCAN", "starting_structure": "a calculated one from the Materials Project", "slab": {"atoms": 45, "thickness_A": 11.5, "surface_cell": {"a": 6.91, "b": 6.91, "gamma": 93.1}}}, "ground_state": {"method": "r²SCAN", "program": "dft", "energy_above_hull_meV_per_atom": 52, "magnetic_order": "none"}, "notes_on_the_results": {"notes": ["The remaining notes are on the crystal's structure and ground state.", "Learned potentials relaxed some other structures of this formula and put them higher, and DFT didn't calculate them, so one may still be lower."]}, "run_times": {"this_property": ["The learned potential PET-OMat, first guess at the structure, which DFT may not use (9 atoms): 9 s on 4 vCPUs (AMD EPYC).", "The learned potential PET-OMat, screening and relaxations of candidate slabs, 3 runs (at most 112 atoms): from 60 s (1 face) to 3.7 min (12 faces) on 16 vCPUs, summing to 5.8 min.", "r²SCAN relaxation in a fixed cell (45 atoms, 36 k-points, cell with vacuum, 6 steps): 1.9 min on 16 vCPUs (Intel Xeon).", "r²SCAN single point, 2 runs: 73 s (9 atoms, 1,856 k-points) and 5.4 min (45 atoms, 64 k-points, cell with vacuum) on 4 vCPUs.", "r²SCAN relaxation in a fixed cell, 3 runs (cell with vacuum): from 37 s (27 atoms, 70 k-points, 6 steps) to 4.1 min (54 atoms, 28 k-points, 13 steps) on 16 vCPUs (AMD EPYC), summing to 6.5 min.", "r²SCAN single point, 5 runs: from 39 s (27 atoms, 150 k-points, cell with vacuum) to 2.6 min (54 atoms, 80 k-points, cell with vacuum) on 16 vCPUs (AMD EPYC), summing to 6.9 min.", "r²SCAN single point (9 atoms, 1,950 k-points): 78 s on 4 vCPUs (AMD EPYC).", "Together these used 6.2 vCPU-hours.", "These runs were for 4 cuts of its faces together."]}}